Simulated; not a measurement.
{"formula": "NbCoSi", "space_group": "Pnma", "property": "Seebeck coefficient against doping and temperature", "of": {"carriers": "holes"}, "method": {"name": "Boltzmann equation at a constant relaxation time, on HSE06's bands with spin–orbit coupling, as our own script fitted them to its levels and r²SCAN's", "program": "The DFT code and BoltzTraP2 26.3.1", "known_error": "In our tests on five undoped semimetals at 300 K, it had the wrong sign in two, and missed the measured coefficients by 8 to 79 μV/K, while it gave another, Fe₂VAl, a false gap of about 1 eV. In later tests with the DFT code on ScAs and WSi₂, whose bands overlap by over 1 eV, it had the right signs, and missed their small coefficients by up to 7 μV/K. Our only test on a doped crystal whose bands overlap by over 0.1 eV in r²SCAN was Cu₃SbSe₄, which is really a semiconductor, and there it missed measured coefficients by up to 370 μV/K."}, "notes": ["BoltzTraP2 interpolated the bands from 764 k-points that symmetry leaves distinct, and misses further points near the edges by about 6 meV.", "Each mass is that of one parabolic band with as many holes and the same conductivity or Seebeck coefficient. Those are of the holes alone, and count the undoped crystal's own among them.", "The values without an axis are for grains of all orientations side by side.", "While one sign of carrier conducts, the coefficient depends on how the relaxation time changes with energy, and not on its length. The second set of values has scattering in proportion to the density of states, which in doped crystals missed measurements by more, nearly always falling short, and sometimes had the wrong sign. Among undoped semimetals it had the measured sign in CoSi, NbP, NbAs, TaAs and ScAs, but on r²SCAN's bands not in Fe₂VAl.", "Doping only moves the Fermi level in the static crystal's bands, which is crude at 10²¹ per cm³. Phonon drag and polarons are left out, and whether the crystal can be so doped or so heated isn't calculated."], "caution": "Some of these results are doubtful; see the notes after them.", "values": {"seebeck_coefficient_microvolt_per_K": null}, "structure": {"cell": {"a": 6.214, "b": 3.638, "c": 6.998}, "sites": [["Nb", "4c", 0.0192, 0.25, 0.1805], ["Co", "4c", 0.14, 0.25, 0.5634], ["Si", "4c", 0.276, 0.25, 0.8835]], "relaxed_in": "r²SCAN", "starting_structure": "a calculated one from the Materials Project"}, "ground_state": {"method": "r²SCAN", "program": "dft", "energy_above_hull_meV_per_atom": 0, "magnetic_order": "none"}, "notes_on_the_results": {"notes": ["The fit to HSE06's levels misses by more than our check allows. So the figures are only a guide, and aren't counted as this crystal's values.", "The bands are r²SCAN's, corrected by a fit to HSE06's own levels at 66 k-points. Near the edges the fit misses a point that is left out of it by about 35 meV, on average.", "The bands have an overlap of 0.59 eV, against an overlap of 0.33 eV in r²SCAN with spin–orbit coupling. A narrow gap or an overlap can change much with the method, and these results with it.", "Within 0.3 eV of their top, the valence bands have maxima at a point near k = (0, 0.06, 0) (2 valleys) and at a point near k = (0.28, 0, 0) (2 valleys, 0.19 eV lower). Here k is in the reciprocal axes of the conventional cell. Valleys with a barrier of under 15 meV between them count as one.", "If the real crystal has a gap, even HSE06 may leave it too narrow or closed, since the structure was relaxed without one, which can move the bonds that set it.", "The undoped crystal's own electrons and holes change the coefficient by 10 μV/K or more up to 10²¹ per cm³ at 300 K, up to 10²¹ at 600 K and up to 10²¹ at 900 K, and the second set's often at heavier doping and lower temperature too. Those values, of which some even have their sign reversed, hang on the overlap, and on giving electrons and holes the same relaxation time.", "The undoped values hang on the overlap, and the coefficient above all on the assumption that electrons and holes have the same relaxation time.", "The highest power factor is sought among the dopings of 10¹⁷ to 10²¹ per cm³ that give the coefficient the carriers' own sign, and leave the Fermi level within 0.5 eV of the overlap. At 600 and 900 K it is still rising at one of those limits. At 300 K there is no such doping. At 600 and 900 K its coefficient is under 100 μV/K in size, so the carriers' own conduction of heat would leave a poor thermoelectric."]}, "run_times": {"this_property": ["r²SCAN+SOC single point with band energies, 13 runs (12 atoms, 320 k-points): from 26 s (bands at 12 k-points) to 45 s (bands at 86 k-points) on 16 vCPUs (AMD EPYC), summing to 8.1 min.", "Gaussian-process model of a hybrid's correction to the bands, 5 runs: 2 to 4 s each on 4 vCPUs (Intel Xeon), summing to 15 s.", "HSE06+SOC single point with band energies, 5 runs (12 atoms, 45 k-points, light settings): from 7.3 min (bands at 9 k-points) to 11 min (bands at 12 k-points) on 16 vCPUs (AMD EPYC), summing to 47 min.", "BoltzTraP2, band interpolation and Boltzmann transport (12 atoms, 14 bands, 764 irreducible k-points): 39 s on 4 vCPUs (Intel Xeon).", "BoltzTraP2, band interpolation and search for valleys (12 atoms, 14 bands, 764 irreducible k-points): 28 s on 4 vCPUs (Intel Xeon).", "Together these used 15 vCPU-hours."]}}